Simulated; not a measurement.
{"formula": "HfTaTe4", "space_group": "C2/m", "property": "relaxed structure and formation energy", "method": {"name": "r²SCAN+rVV10", "program": "dft", "known_error": "On layered crystals in our tests, it missed measured formation enthalpies by 0.08 eV per atom and volumes by 1.9% on average. Its competing phases and elements may have used any of our builds. Put on one zero, their energies agreed within 0.13 meV per atom in nine of ten, but about one magnetic run in fifty ended in another state."}, "notes": ["A learned potential took the relaxation's first steps, and DFT finished it. No distortion of lower symmetry was looked for, except any that an order of spins or orbitals brings, so the crystal may be unstable against one.", "The values with spin–orbit coupling rest on a further run, with no atom moved. All the others leave it out.", "The hull is built from a list of measured and predicted phases of these elements, in the same method. Most of those were relaxed by a learned potential and then loosely by DFT, which in a few left the potential's cell as it was.", "In our tests the cohesive energies of 22 transition metals missed by 0.4 eV per atom on average, and a compound carries its elements' errors in proportion.", "The states at the Fermi level are averaged over about 0.1 eV.", "A label such as Te1 counts that element's sites, in the structure's order.", "The formation energy is relative to hcp Hf, bcc Ta and trigonal Te.", "Our list of phases has no other structure of this formula, so none was compared."], "values": {"formation_energy_eV_per_atom": -0.659, "energy_above_hull_meV_per_atom": 45, "cohesive_energy_eV_per_atom": 4.83, "band_gap_eV": 0.0, "states_at_fermi_level_per_eV_per_atom": 0.45, "unenhanced_sommerfeld_coefficient_mJ_per_K2_per_mol_of_atoms": 1.06, "density_g_per_cm3": 8.35, "volume_Å3_per_atom": 28.84, "magnetic_order": "none", "formation_energy_with_spin_orbit_eV_per_atom": -0.656, "band_gap_with_spin_orbit_eV": 0.0, "states_at_fermi_level_with_spin_orbit_per_eV_per_atom": 0.46, "dimensions_of_bonding": 2, "is_polar": false, "nearest_neighbours_Å": {"Ta–Te": 2.81, "Hf–Te": 2.86}, "neighbours": {"Hf": "6 Te at 2.86 Å [HfTe₆ octahedron, angles 84 to 96°]", "Ta": "6 Te at 2.81 Å [TaTe₆ octahedron, angles 84 to 96°]", "Te1": "2 Ta at 2.81 Å and 1 Hf at 2.86 Å", "Te2": "1 Ta at 2.81 Å and 2 Hf at 2.86 Å"}, "shortest_distances_of_other_pairs_Å": {"Hf–Hf": 3.83, "Ta–Ta": 3.83, "Hf–Ta": 3.83}, "lowest_mixture_of_other_formulas": [{"formula": "HfTe2", "space_group": "P-3m1", "share_of_atoms": 0.5, "formation_energy_eV_per_atom": -0.981, "structure_is_from": "the Materials Project"}, {"formula": "TaTe2", "space_group": "C2/m", "share_of_atoms": 0.5, "formation_energy_eV_per_atom": -0.428, "structure_is_from": "the Materials Project"}], "energy_above_that_mixture_meV_per_atom": 45}, "structure": {"cell": {"a": 15.178, "b": 3.828, "c": 6.634, "beta": 116.15}, "sites": [["Hf", "2a", 0, 0, 0], ["Ta", "2d", 0, 0.5, 0.5], ["Te", "4i", 0.1294, 0, 0.469], ["Te", "4i", 0.369, 0, 0.0406]], "relaxed_in": "r²SCAN+rVV10", "before_relaxation": {"source": "a calculated one from the Alexandria database", "space_group": "C2/m", "cell": {"a": 15.676, "b": 3.822, "c": 6.619, "beta": 114.65}, "sites": [["Hf", "2a", 0, 0, 0], ["Ta", "2d", 0, 0.5, 0.5], ["Te", "4i", 0.126, 0, 0.4634], ["Te", "4i", 0.3724, 0, 0.0459]]}}, "notes_on_the_results": {"notes": ["Through its 6 Te, Hf shares edges with 2 Hf and 4 Ta. Through its 6 Te, Ta shares edges with 4 Hf and 2 Ta.", "The strongest bonds, judged by their lengths, form layers, and the shortest contact between those is Te–Te at 3.91 Å.", "No lower state came from starting with parallel or opposed spins. The first, coarse run had moments, which died in the relaxation."]}, "run_times": {"relaxation_and_ground_state": ["The learned potential PET-MAD, first guess at the structure, which DFT may not use (6 atoms): 16 s on 4 vCPUs (Intel Xeon).", "r²SCAN+rVV10 single point, 4 runs (6 atoms): from 12 s (192 k-points, light settings) to 24 s (240 k-points, light settings) on 4 vCPUs, summing to 73 s.", "r²SCAN+rVV10 single point, 7 runs (spin-polarised, light settings): from 7 s (6 atoms, 192 k-points) to 21 s (12 atoms, 120 k-points) on 16 vCPUs (AMD EPYC), summing to 86 s.", "r²SCAN+rVV10 relaxation, 3 runs (6 atoms, 7 steps): from 19 s (512 k-points) to 24 s (240 k-points, spin-polarised) on 16 vCPUs (AMD EPYC), summing to 65 s.", "r²SCAN+rVV10 single point with band energies (6 atoms, 240 k-points, bands at 372 k-points): 8 s on 16 vCPUs (AMD EPYC).", "r²SCAN+rVV10 single point with density of states (6 atoms, 135 k-points, 1,080-point k-mesh for the density of states): 9 s on 16 vCPUs (AMD EPYC).", "r²SCAN+rVV10+SOC single point with density of states (6 atoms, 135 k-points, 1,080-point k-mesh for the density of states): 31 s on 16 vCPUs (AMD EPYC).", "Together these used 59 vCPU-minutes."]}}